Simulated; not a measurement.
{"formula": "NiPt6Sb", "space_group": "Fmmm", "property": "relaxed structure and formation energy", "method": {"name": "r²SCAN", "program": "our DFT code", "known_error": "On magnetic metals in our tests, it missed measured formation enthalpies by 0.08 eV per atom and volumes by 2% on average. Its competing phases and elements may have used any of our builds. Put on one zero, their energies agreed within 0.13 meV per atom in nine of ten, but about one magnetic run in fifty ended in another state."}, "notes": ["A learned potential took the relaxation's first steps, and DFT finished it. No distortion of lower symmetry was looked for, except any that an order of spins or orbitals brings, so the crystal may be unstable against one.", "The values with spin–orbit coupling rest on a further run, with no atom moved and the spins started along c. All the others leave it out. In our tests on six compounds, our DFT code and VASP differed by 0.01 eV per atom on average in the coupling's effect on the formation energy.", "The hull is built from a list of measured and predicted phases of these elements, in the same method. Most of those were relaxed by a learned potential and then loosely by DFT, which in a few left the potential's cell as it was.", "In our tests the cohesive energies of 22 transition metals missed by 0.4 eV per atom on average, and a compound carries its elements' errors in proportion.", "The states at the Fermi level are averaged over about 0.1 eV.", "A label such as Pt1 counts that element's sites, in the structure's order.", "The formation energy is relative to ferromagnetic fcc Ni, fcc Pt and rhombohedral Sb.", "Our list of phases has no other structure of this formula, so none was compared.", "r²SCAN can give a metal moments that are too large, or that the real one lacks, and can choose the wrong order."], "caution": "Some of these results are doubtful; see the notes after them.", "values": {"formation_energy_eV_per_atom": -0.104, "energy_above_hull_meV_per_atom": 81, "cohesive_energy_eV_per_atom": 5.26, "band_gap_eV": 0.0, "states_at_fermi_level_per_eV_per_atom": 0.87, "unenhanced_sommerfeld_coefficient_mJ_per_K2_per_mol_of_atoms": 2.05, "density_g_per_cm3": 18.22, "volume_Å3_per_atom": 15.39, "magnetic_order": "ferromagnetic", "kind_of_order_is_decided_in_this_method": false, "net_moment_μB_per_formula_unit": 1.26, "formation_energy_with_spin_orbit_eV_per_atom": -0.081, "band_gap_with_spin_orbit_eV": 0.0, "states_at_fermi_level_with_spin_orbit_per_eV_per_atom": 0.88, "dimensions_of_bonding": 3, "is_polar": false, "nearest_neighbours_Å": {"Pt–Pt": 2.75, "Ni–Pt": 2.76, "Pt–Sb": 2.76}, "neighbours": {"Ni": "10 Pt (8 at 2.76 and 2 at 2.83 Å) and 2 Sb at 2.77 Å [cuboctahedron]", "Pt1": "10 Pt (4 at 2.75, 2 at 2.77 and 4 at 2.83 Å), 1 Ni at 2.83 Å and 1 Sb at 2.97 Å [cuboctahedron]", "Pt2": "8 Pt at 2.75 to 2.97 Å, 2 Sb at 2.76 Å and 2 Ni at 2.76 Å [cuboctahedron]", "Sb": "10 Pt (8 at 2.76 and 2 at 2.97 Å) and 2 Ni at 2.77 Å [cuboctahedron]"}, "lowest_mixture_of_other_formulas": [{"formula": "Ni2Pt7", "space_group": "P-31m", "share_of_atoms": 0.562, "formation_energy_eV_per_atom": -0.093, "structure_is_from": "Alexandria"}, {"formula": "Pt5Sb2", "space_group": "Cmcm", "share_of_atoms": 0.438, "formation_energy_eV_per_atom": -0.302, "structure_is_by_analogy": true}], "energy_above_that_mixture_meV_per_atom": 81}, "structure": {"cell": {"a": 5.541, "b": 7.664, "c": 11.595}, "sites": [["Ni", "4a", 0, 0, 0], ["Pt", "8i", 0, 0, 0.2437], ["Pt", "16j", 0.25, 0.25, 0.122], ["Sb", "4b", 0, 0, 0.5]], "relaxed_in": "r²SCAN", "before_relaxation": {"source": "a calculated one from the Alexandria database", "space_group": "Fmmm", "cell": {"a": 5.571, "b": 7.782, "c": 11.663}, "sites": [["Ni", "4a", 0, 0, 0], ["Pt", "8i", 0, 0, 0.2421], ["Pt", "16j", 0.25, 0.25, 0.1228], ["Sb", "4b", 0, 0, 0.5]]}}, "notes_on_the_results": {"notes": ["The magnetic order is undecided, since the lowest states are too close to rank with confidence.", "A non-collinear magnetic order, of which none was calculated, is likely to be lower."]}, "run_times": {"relaxation_and_ground_state": ["The learned potential PET-OMat, first guess at the structure, which DFT may not use (8 atoms): 8 s on 4 vCPUs (AMD EPYC).", "Our DFT code, r²SCAN single point, 8 runs (8 atoms): from 6 s (252 k-points, light settings) to 31 s (8×8×8 k-mesh, spin-polarised, light settings) on 4 vCPUs (AMD EPYC), summing to 2.3 min.", "Our DFT code, r²SCAN single point, 11 runs (spin-polarised): from 11 s (16 atoms, 160 k-points, light settings) to 2.5 min (32 atoms, 128 k-points, light settings) on 16 vCPUs (AMD EPYC), summing to 8.0 min.", "Our DFT code, r²SCAN relaxation (8 atoms, 320 k-points, spin-polarised, 5 steps): 14 s on 16 vCPUs (AMD EPYC).", "Our DFT code, r²SCAN single point (32 atoms, 180 k-points, spin-polarised): 6.2 min on 32 vCPUs (AMD EPYC).", "Our DFT code, r²SCAN single point with band energies (8 atoms, 1,152 k-points, bands at 298 k-points, spin-polarised): 37 s on 16 vCPUs (AMD EPYC).", "Our DFT code, r²SCAN single point with density of states (8 atoms, 189 k-points, 1,512-point k-mesh for the density of states, spin-polarised): 16 s on 16 vCPUs (AMD EPYC).", "Our DFT code, r²SCAN+SOC single point with density of states (8 atoms, 189 k-points, 1,512-point k-mesh for the density of states): 51 s on 16 vCPUs (AMD EPYC).", "Together these used 6.1 vCPU-hours."]}}